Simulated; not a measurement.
{"formula": "Sc4CNS2", "space_group": "P-3m1", "property": "orbital make-up of the electronic states", "method": {"name": "r²SCAN, with Löwdin's projections of the states", "program": "our DFT code", "known_error": "In our tests on 61 crystals, our DFT code and VASP agreed within 0.05 eV on a centre and 1 point on a share nine times in ten, but another choice of orbitals often changes a share by 10 to 60% of itself, and typically moves a centre by 0.1 eV, or by 0.3 for an early metal's d and 0.7 for a metal's p."}, "notes": ["Our DFT code projects the states on free atoms' orbitals, made orthogonal by Löwdin's method, and our own script averages over energy, so counts and shares are approximate.", "A shell's centre is the mean energy of the middle 80% of its filled states, over all its element's atoms, and its marks are the means around their 10% and 90% points. Its count includes its share of the bonds, so a formally empty shell has one too.", "What a shell has below the lowest energy that is counted, as in the 2s bands of N, O and F, is left out, so its count can be short.", "Energies are from the Fermi level, and states are counted down to −12 eV. A shell may have gaps between its marks, so its centre is a mean and needn't be a level. Weight in a distant band can pull a mark far out, and the centre too.", "Densities of states are of both spins, and are converged to about 5%, except beside narrow peaks and in dips. Those at the Fermi level are averaged over about 0.1 eV, so beside a steep edge they take in its tail.", "The rest of the states lies in shells that aren't named, such as most elements' outer s, or in no orbital, as between the atoms. Most metals' empty p shells aren't projected on, so their neighbours' counts and shares take in part of that weight.", "The d shell of Sc is wide enough to take in part of the neighbours' states, so its weight in the filled states and at the Fermi level can be too high."], "values": {"filled_shells": {"Sc 3d": {"electrons_per_atom": 1.6, "centre_eV": -3.28, "lower_mark_eV": -6.4, "upper_mark_eV": -0.7}, "C 2p": {"electrons_per_atom": 3.5, "centre_eV": -2.25, "lower_mark_eV": -3.4, "upper_mark_eV": -1.6}, "N 2p": {"electrons_per_atom": 4.3, "centre_eV": -4.13, "lower_mark_eV": -5.5, "upper_mark_eV": -3.5}, "S 3p": {"electrons_per_atom": 4.8, "centre_eV": -4.58, "lower_mark_eV": -6.1, "upper_mark_eV": -2.9}}, "states_at_the_fermi_level_per_eV_per_atom": 0.27, "mean_states_per_eV_per_atom_in_ranges_from_the_fermi_level": {"−1.5 to 0 eV": 0.11, "−0.3 to 0 eV": 0.21, "0 to 0.3 eV": 0.34, "0 to 1.5 eV": 0.34}, "shares_at_the_fermi_level_percent": {"Sc 3d": 90, "S 3p": 3, "N 2p": 2, "C 2p": 1, "the rest": 4}, "states_at_the_fermi_level_per_eV_per_atom_of_its_element": {"Sc 3d": 0.49, "C 2p": 0.027, "N 2p": 0.035, "S 3p": 0.037}}, "structure": {"cell": {"a": 3.407, "c": 11.815}, "sites": [["Sc", "2d", "1/3", "2/3", 0.1027], ["Sc", "2d", "1/3", "2/3", 0.3991], ["C", "1a", 0, 0, 0], ["N", "1b", 0, 0, 0.5], ["S", "2d", "1/3", "2/3", 0.7447]], "relaxed_in": "r²SCAN", "starting_structure": "a calculated one from the Open Quantum Materials Database"}, "ground_state": {"method": "r²SCAN", "program": "our DFT code", "energy_above_hull_meV_per_atom": 43, "magnetic_order": "none"}, "notes_on_the_results": {"notes": ["Within 1.5 eV of the Fermi level the density of states, per eV and atom and averaged over about 0.1 eV, is highest (0.49) at the upper end of that range. Within 1.5 eV of the Fermi level it is lowest (0.010) at −1.00 eV."]}, "run_times": {"this_property": ["Our DFT code, r²SCAN single point with density of states (8 atoms, 432 k-points, 2,904-point k-mesh for the density of states): 12 s on 16 vCPUs (Intel Xeon)."]}}